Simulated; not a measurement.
{"series": "IrCl(CO)* → IrCl* + CO* on IrAl(110)", "what_changes": "the layer that covers the face", "about": "These values are gathered from the members' own records, and the series may have further members that aren't given here. A pair of members is compared in the methods that have both. The methods disagree on it if two put it in opposite orders, each by more than any stated margin, and it's otherwise too close to tell if one is within that margin. Signs are counted likewise. A percentage is null where the mean size is within the margin. Agreement between methods doesn't show that they're right.", "quantities": [{"quantity": "the top above the reactants, in eV", "methods_and_checks": ["Plane-wave PAW DFT. rev-vdW-DF2 made the structures and vibrations, from starts that learned potentials proposed, and r²SCAN+rVV10, optB88-vdW and RPBE are single points on those structures. optB88-vdW is close kin to rev-vdW-DF2, so their agreement shows little. RPBE has no dispersion, so it binds large fragments too weakly, to the slab and to each other. A star marks what is adsorbed. Energies are electronic, with no zero-point energy unless they say so. PET-MAD ran with D3 dispersion. A covered cell keeps its whole layer, and no barrier to getting through that is counted. Against 15 barriers of small molecules on Ru, Rh, Ir and NiAl, derived from measurements (three are those of functionals that match molecular beams, one of them RPBE), the mean absolute error was 0.41 eV (46% of the mean size) in rev-vdW-DF2, 0.50 (55%) in r²SCAN+rVV10, 0.35 (39%) in optB88-vdW and 0.16 (18%) in RPBE. On average rev-vdW-DF2 put the 7 from the gas 0.56 eV (77%) too low, the 5 splittings on the surface 0.29 eV (31%) too low and the 3 recombinations 0.28 eV (22%) too high. In rev-vdW-DF2, 29 differences between them of over 0.2 eV (0.87 on average) were 58% off, and 86% had the right sign. So rev-vdW-DF2 missed our pass mark (0.2 eV and 25%, with differences under 50% off and 85% right in sign). RPBE met it. Trends between faces are barely tested. No measured case had a halogen, a precursor or a large ligand, or was on Mo or a silicide. That check is of clean faces. Among spectators only two values were checked, water's binding among O on Ru and CO's barrier to burning among O on Rh (with 0.44 of a layer, against the measured 0.5), and the mean absolute error was 0.18 eV (20% of the mean size) in rev-vdW-DF2, 0.33 (37%) in r²SCAN+rVV10, 0.18 (21%) in optB88-vdW and 0.27 (30%) in RPBE. These are too few for a pass."], "members": [{"member": "none", "rev-vdW-DF2": 0.98, "r²SCAN+rVV10": 0.96, "optB88-vdW": 1.03, "RPBE": 1.13}, {"member": "I*, 5 in the cell, or 4.9 a nm²", "r²SCAN+rVV10": 1.85, "optB88-vdW": 1.65, "RPBE": 1.83}]}]}